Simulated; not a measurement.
{"formula": "Ta2NiTeSe4", "space_group": "Cmcm", "property": "electric field gradients and quadrupole couplings", "method": {"name": "r²SCAN+rVV10", "program": "our DFT code", "known_error": "In our tests on 74 crystals, 83 quadrupole couplings of various elements lay typically 10% from the measured ones, and within 25% four times in five, though small ones can be far off."}, "notes": ["The gradients are for atoms at rest. Vzz is the tensor's principal value of largest size. A coupling is the size of eQVzz/h, for the isotope's tabulated quadrupole moment Q (Stone, IAEA, INDC(NDS)-0833, 2021). A site's number counts its element's sites in the structure's order.", "Spin–orbit coupling is left out, which can move the gradients at and beside Ta and Te. In our tests it moved some heavy elements' by next to nothing, and Bi's in Bi₂Se₃ by over half.", "The gradient at Ni is less sure than the known error says. In our repeats of gradients over 0.3 × 10²¹ V/m² that passed our other checks, our DFT code's and VASP's sizes differed by over a quarter at 17 of 48 sites of Ni and 12 of 44 of Ir, against 4% of all others."], "caution": "Some of these results are doubtful; see the notes after them.", "values": {"sites": {"Ni": {"Vzz_1e21_V_per_m2": -1.86, "asymmetry": 0.14, "Vzz_axis": "along a", "isotope": "61Ni", "quadrupole_coupling_size_MHz": 7.29, "highest_NQR_line_MHz": 3.66}, "Ta": {"Vzz_1e21_V_per_m2": -10.6, "asymmetry": 0.58, "isotope": "181Ta", "quadrupole_coupling_size_MHz": 812, "highest_NQR_line_MHz": 168}, "Te": {"Vzz_1e21_V_per_m2": 19.3, "asymmetry": 0.28}, "Se1": {"Vzz_1e21_V_per_m2": 12.8, "asymmetry": 0.4}, "Se2": {"Vzz_1e21_V_per_m2": -5.7, "asymmetry": 0.46}}}, "structure": {"cell": {"a": 3.51, "b": 13.239, "c": 15.896}, "sites": [["Ni", "4c", 0, 0.2106, 0.25], ["Ta", "8f", 0, 0.2731, 0.607], ["Te", "4c", 0, 0.8465, 0.25], ["Se", "8f", 0, 0.0935, 0.141], ["Se", "8f", 0, 0.3548, 0.0456]], "relaxed_in": "r²SCAN+rVV10", "starting_structure": "a calculated one, made by putting other elements into a structure from the Materials Project or the Crystallography Open Database and relaxing it with the learned potential PET-OMat"}, "ground_state": {"method": "r²SCAN+rVV10", "program": "our DFT code", "energy_above_hull_meV_per_atom": 19, "magnetic_order": "none"}, "notes_on_the_results": {"notes": ["At Ni, a coarser mesh of k-points changes the gradient by 6%.", "By Löwdin's projections, Ni's d orbitals hold 8.87 electrons, and dxy + dx²−y² − (dxz + dyz)/2 − dz² is −0.13, with z along the axis of Vzz. These counts move charge from anions to cations, so they compare only between sites with like neighbours, and to about 0.03 electron. A positive imbalance makes Vzz more positive, but uneven p orbitals, which aren't counted, often outweigh it.", "At Ta, Te, Se1 and Se2, a coarser mesh of k-points may change the gradient by up to a quarter, or by 0.04 × 10²¹ V/m² where it is small."]}, "run_times": {"this_property": ["Our DFT code, r²SCAN+rVV10 single point with electric field gradients, 2 runs (16 atoms): 21 s (540 k-points) and 36 s (324 k-points) on 16 vCPUs.", "Our DFT code, r²SCAN+rVV10 single point (16 atoms, 324 k-points): 48 s on 16 vCPUs (Intel Xeon).", "Together these used 28 vCPU-minutes."]}}